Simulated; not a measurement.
{"material": "amorphous Si₄₁Y₃₃Al₂₆ oxide", "family": "silicate glasses and oxynitrides", "design": {"base": "Si", "second": "Al", "second_percent": 26, "third": "Y", "third_percent": 33, "fourth": null, "fourth_percent": 0, "nitrogen": 0}, "nominal_atomic_percent": {"Al": 9.61, "O": 63.03, "Si": 15.16, "Y": 12.2}, "method": "The learned potential PET-MAD-S 1.6 cooled 6 melts of about 100 atoms (starting temperature 3700 to 4300 K) at 82 to 95 K/ps, with its pressure corrected to DFT's, to 45% of their starting temperature, and then to 300 K in a few ps. r²SCAN+rVV10 then relaxed each glass's atoms and volume at 0 K. Springs kept the hot anions from pairing. So fast a quench leaves more disorder than a real glass has, and the composition may really crystallise or unmix. VASP then calculated the cells in r²SCAN+rVV10 at one k-point, without spin. A cell counts as relaxed if no force is over 0.15 eV/Å. A learned potential proposes how the ions follow a strain or a field, and directions in which it slides are pinned. That can leave one cell's modulus a fifth too high. The moduli are Voigt's averages, an upper bound. Neighbours are counted within 1.32 times the cation's usual distance to its three nearest anions, and their means are over the cations. The mean bond length averages each kind of bond's median. The formation energy is from the elements' crystals and molecules, whose runs had their own cutoff and k-meshes, with no correction. The electrons' responses are plain r²SCAN's. The spectrum is of independent electrons on a finer mesh, with the empty bands raised by HSE06's shift. Tauc's line is fitted where α is 30,000 to 200,000 per cm, and no gap is given where it ends well below the cells' lowest transitions. The index is at 633 nm, from ε∞ in a finite field, with that spectrum's dispersion.", "check_against_measurements": {"summary": "Against measurements on dense films and bulk glasses of oxides and oxynitrides, this method's mean error, and its root-mean-square error in a change, were: density 1% low and 5% (45 cases); Young's modulus 18% low and 21% (29 cases); index 1% high and 3% (34 cases); dielectric constant κ 3% low and 37% (76 cases); Tauc gap 13% low and 23% (31 cases, and 1 with no value). Over amorphous materials of all sorts, they were 1% high and 2% for 50 bond lengths, and 1% high and 13% for 53 coordination numbers. No formation energy or thermal conductivity was compared.", "properties": {"density": {"bar": "met", "least_change_taken_as_resolved": "12%"}, "Young's modulus": {"bar": "missed, with an error in a change of 21% (23% among films), against a bar of 11% and 64% for predicting no change", "least_change_taken_as_resolved": "26%"}, "refractive index": {"bar": "missed, with an error in a change of 4.1% among films, against a bar of 3.5% and 19% for predicting no change", "least_change_taken_as_resolved": "7%"}, "dielectric constant κ": {"bar": "missed, with an error in a change of 37% (45% among films), against a bar of 15% and 90% for predicting no change", "least_change_taken_as_resolved": "57%"}, "Tauc gap": {"bar": "missed, with an error in a change of 23%, against a bar of 9% and 39% for predicting no change", "least_change_taken_as_resolved": "26%"}, "mean bond length": {"bar": "missed, with an error in a change of 2.7% among films, against a bar of 2% and 22% for predicting no change", "least_change_taken_as_resolved": "4%"}, "mean coordination number": {"bar": "missed, with an error in a change of 13% (15% among films), against a bar of 10% and 69% for predicting no change", "least_change_taken_as_resolved": "17%"}}}, "density_g_per_cm3": {"mean": 3.663, "standard_error": 0.021, "cells": 6}, "youngs_modulus_gpa": {"mean": 98.784, "standard_error": 5.537, "cells": 6}, "refractive_index": {"mean": 1.726, "standard_error": 0.005, "cells": 4}, "static_dielectric_constant": {"mean": 9.749, "standard_error": 0.267, "cells": 4}, "tauc_gap_ev": {"mean": 6.262, "standard_error": 0.052, "cells": 4}, "mean_coordination": {"mean": 4.978, "standard_error": 0.033, "cells": 6}, "mean_bond_length_angstrom": {"mean": 1.979, "standard_error": 0.006, "cells": 6}, "formation_energy_ev_per_atom": {"mean": -3.337, "standard_error": 0.007, "cells": 6}, "reuss_lower_bound_on_youngs_modulus_gpa": 83.034, "neighbours": {"Al": {"O": {"number": 4.31, "median_distance_angstrom": 1.784}}, "O": {"Al": {"number": 0.658, "median_distance_angstrom": 1.784}, "Si": {"number": 0.963, "median_distance_angstrom": 1.631}, "Y": {"number": 1.3, "median_distance_angstrom": 2.336}}, "Si": {"O": {"number": 4.022, "median_distance_angstrom": 1.631}}, "Y": {"O": {"number": 6.676, "median_distance_angstrom": 2.336}}}, "spectrum": {"note": "Near and below the gap it includes the defect states that so fast a quench leaves.", "photon_energy_ev": [5.3, 5.8, 6.3, 6.8, 7.3, 7.8, 8.3, 8.8, 9.3], "epsilon_2": [0.0, 0.003, 0.041, 0.165, 0.485, 0.994, 1.645, 2.202, 2.682]}, "notes_on_the_results": {"remarks": ["HSE06's highest filled and lowest empty levels at Γ, which may be a defect's, lie 5.85, 5.68, 5.90, 5.54 eV apart in the cells. It puts the six levels on each side of the gap 1.18 eV further apart, on average, than r²SCAN does.", "Tauc's line is fitted to the cells' mean r²SCAN spectrum of independent electrons, raised by that much, where α is 30,000 to 200,000 cm⁻¹. α first reaches 10,000 cm⁻¹ at 6.40 eV and 100,000 cm⁻¹ at 7.45 eV.", "The cells' own indices are 1.736, 1.724, 1.729, 1.713, and those cells' mean density is 3.671 g/cm³."]}, "run_times": ["melt and quench on the learned potential PET-MAD-S 1.6 (with VASP's single points, to correct its pressure), 6 runs (100 to 103 atoms): 7,217 to 8,340 s each on 4 vCPUs (AMD EPYC).", "r²SCAN+rVV10 relaxation in VASP, 6 runs (100 to 103 atoms): 259 to 650 s each on 16 vCPUs (AMD EPYC, Intel Xeon).", "r²SCAN response to a field in VASP, 4 runs (100 to 103 atoms): 916 to 1,580 s each on 16 vCPUs (AMD EPYC, Intel Xeon).", "r²SCAN+rVV10 force constants in VASP, 4 runs (100 to 103 atoms): 568 to 1,037 s each on 16 vCPUs (AMD EPYC).", "r²SCAN+rVV10 elastic constants in VASP, 6 runs (100 to 103 atoms): 565 to 1,506 s each on 16 vCPUs (AMD EPYC, Intel Xeon).", "HSE06 levels in VASP, 4 runs (100 to 103 atoms): 192 to 232 s each on 16 vCPUs (AMD EPYC, Intel Xeon).", "r²SCAN optical spectrum in VASP, 4 runs (100 to 103 atoms): 466 to 708 s each on 16 vCPUs (AMD EPYC, Intel Xeon)."]}